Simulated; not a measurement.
{"formula": "NiMn3Cr8S16", "space_group": "R3m", "property": "magnetic ordering temperature, exchange couplings and magnons", "method": {"name": "r²SCAN fit to collinear orders' energies, with a classical Monte Carlo", "program": "The DFT code and UppASD 6.0.2", "known_error": "On insulators in our tests, it came within a quarter of the measured ordering temperature for 8 of 17, and was mostly too high."}, "notes": ["These values belong to the calculated collinear order, which may well not be the real one, and another order would have others.", "The couplings are from the energies of collinear orders, with the relaxed crystal held. 136 runs were made, in cells of up to 56 atoms. The k-meshes have 16 to 32 points.", "The Curie–Weiss temperature is much rougher than an ordering temperature, and can have the wrong sign where couplings compete.", "A coupling's neighbours are the number of such pairs that an atom of its first site has, on average.", "For Cr, Mn, Fe and Ni, r²SCAN's couplings are about 1.2 to 2.2 times too strong (judging by Alaei et al., arXiv:2504.15764). Classical spins order too low, which partly hides that in the temperature.", "An element's sites are numbered as they come in the structure.", "The remaining notes are on the crystal's structure and ground state.", "r²SCAN's large moments can open a gap in a chalcogenide or pnictide of Fe, Co or Ni that is really a metal, as FeSe is, though a real gap may also be over twice as wide.", "r²SCAN can choose the wrong magnetic order, or give one to a crystal that really has none."], "caution": "Some of these results are doubtful; see the notes after them.", "structure": {"cell": {"a": 7.082, "c": 35.065}, "sites": [["Ni", "3a", 0, 0, -0.0015], ["Mn", "3a", 0, 0, 0.1247], ["Mn", "3a", 0, 0, 0.4986], ["Mn", "3a", 0, 0, 0.6249], ["Cr", "3a", 0, 0, 0.3122], ["Cr", "3a", 0, 0, 0.8121], ["Cr", "9b", 0.1655, 0.8345, 0.8954], ["Cr", "9b", 0.1659, 0.8341, 0.3946], ["S", "3a", 0, 0, 0.1927], ["S", "3a", 0, 0, 0.4308], ["S", "3a", 0, 0, 0.6922], ["S", "3a", 0, 0, 0.933], ["S", "9b", 0.152, 0.848, 0.2685], ["S", "9b", 0.1519, 0.8481, 0.7683], ["S", "9b", 0.1759, 0.8241, 0.0219], ["S", "9b", 0.1811, 0.8189, 0.5222]], "relaxed_in": "r²SCAN", "starting_structure": "a guess, made by putting other elements into another crystal's structure, and relaxing or resizing it with learned potentials"}, "values": {"curie_temperature_K": null, "mean_field_temperature_K": 291, "curie_weiss_temperature_K": -19, "model_keeps_the_order": null, "magnon_bandwidth_meV": null, "mean_spins_with_what_they_induce_μB": {"Ni": 2.0, "Mn1": 5.0, "Mn2": 5.0, "Mn3": 5.0, "Cr1": 3.0, "Cr2": 3.0, "Cr3": 3.0, "Cr4": 3.0}, "chief_couplings": [{"pair": "Cr3–Cr3", "distance_Å": 3.52, "neighbours": 2, "spins": "parallel", "J_meV": 4.8}, {"pair": "Cr3–Cr3", "distance_Å": 3.57, "neighbours": 2, "spins": "parallel", "J_meV": 7.9}, {"pair": "Cr4–Cr4", "distance_Å": 3.56, "neighbours": 2, "spins": "parallel", "J_meV": 5.1}, {"pair": "Cr4–Cr4", "distance_Å": 7.08, "neighbours": 4, "spins": "parallel", "J_meV": -6.6}, {"pair": "Cr2–Cr3", "distance_Å": 3.56, "neighbours": 3, "spins": "parallel", "J_meV": 9.0}, {"pair": "Cr1–Cr3", "distance_Å": 3.58, "neighbours": 3, "spins": "parallel", "J_meV": 11.1}, {"pair": "Cr2–Cr4", "distance_Å": 3.6, "neighbours": 3, "spins": "parallel", "J_meV": 8.8}, {"pair": "Ni–Cr1", "distance_Å": 4.15, "neighbours": 3, "spins": "opposed", "J_meV": -9.7}, {"pair": "Mn3–Cr1", "distance_Å": 4.15, "neighbours": 3, "spins": "parallel", "J_meV": 4.8}, {"pair": "Ni–Cr4", "distance_Å": 4.17, "neighbours": 6, "spins": "opposed", "J_meV": -14.9}, {"pair": "Ni–Cr4", "distance_Å": 6.51, "neighbours": 3, "spins": "opposed", "J_meV": -5.5}, {"pair": "Ni–Cr4", "distance_Å": 6.52, "neighbours": 3, "spins": "opposed", "J_meV": -4.4}, {"pair": "Mn3–Cr3", "distance_Å": 4.17, "neighbours": 6, "spins": "parallel", "J_meV": 2.4}, {"pair": "Mn1–Cr4", "distance_Å": 4.18, "neighbours": 6, "spins": "parallel", "J_meV": 1.4}, {"pair": "Ni–Mn3", "distance_Å": 4.33, "neighbours": 3, "spins": "opposed", "J_meV": -7.7}, {"pair": "Mn1–Mn2", "distance_Å": 4.33, "neighbours": 3, "spins": "opposed", "J_meV": -2.0}, {"pair": "Ni–Mn1", "distance_Å": 4.42, "neighbours": 1, "spins": "opposed", "J_meV": -8.6}, {"pair": "Mn3–Cr4", "distance_Å": 6.5, "neighbours": 6, "spins": "parallel", "J_meV": -1.8}, {"pair": "Ni–Cr3", "distance_Å": 6.51, "neighbours": 6, "spins": "opposed", "J_meV": 1.4}, {"pair": "Mn2–Cr4", "distance_Å": 6.53, "neighbours": 6, "spins": "opposed", "J_meV": -1.9}, {"pair": "Mn1–Cr1", "distance_Å": 6.55, "neighbours": 3, "spins": "parallel", "J_meV": -5.1}, {"pair": "Cr3–Cr4", "distance_Å": 7.11, "neighbours": 2, "spins": "parallel", "J_meV": 1.9}, {"pair": "Cr1–Cr2", "distance_Å": 7.13, "neighbours": 3, "spins": "parallel", "J_meV": -2.9}]}, "ground_state": {"method": "r²SCAN", "program": "dft", "energy_above_hull_meV_per_atom": 4, "magnetic_order": "ferrimagnetic"}, "notes_on_the_results": {"notes": ["Those differ slightly, which adds to the error of any difference between the runs, and can by itself fail a check.", "They are fitted to E = −Σ J e·e over pairs of unit vectors, so a positive J favours parallel spins. There are 72 couplings, out to 7.2 Å, which take in those of longer bonds. Of the couplings, 49 are too small to tell from none, and taken as none. The fit misses the energies by 2.2 meV per spin, where those energies span 51 meV per spin. So large a misfit could hide weak couplings that matter, so the results are rough.", "All of one atom's couplings add up to: Ni +172, Mn1 +7.83, Mn2 +17.6, Mn3 +41.1, Cr1 +52.6, Cr2 +44.5, Cr3 +51.5, Cr4 +39.3 meV. In such a sum each counts as positive where it favours this order. In the model, parallel spins lie 32 meV per spin above this order, with the structure held.", "Cooled in UppASD, the model ends in a spiral or canted state, 0.20 meV per spin below this order. That gain is 0.8% of the cooled state's energy. In that state the Ni–Cr1 pairs at 4.15 Å that are opposed in this order have a mean cosine of −0.83, and the Mn1–Cr1 pairs at 6.55 Å that are parallel in this order have a mean cosine of +0.10. The gain is under twice what the fit misses its own energies by, so it doesn't show which state is really lower.", "In a classical Monte Carlo (UppASD) the cooled state orders at 158 K, against 291 K in mean field. Since that state isn't the collinear order that was calculated, only the mean-field figure, which is nearly the same for both, is given as a value. In a ferrimagnet the Curie–Weiss temperature describes only the susceptibility far above the transition, and says little about the transition itself.", "With the same couplings, quantum spins that all had one S would have mean-field and Curie–Weiss temperatures (S + 1)/S times as large as these classical ones. But the model's moments differ in size, and if the real spins do too, no such factor holds."]}, "run_times": {"this_property": ["r²SCAN single point, 35 runs (28 atoms, 32 k-points, spin-polarised): 43 to 98 s each on 4 vCPUs (AMD EPYC), summing to 36 min.", "r²SCAN single point, 87 runs (spin-polarised): from 18 s to 4.2 min (both of those: 56 atoms, 16 k-points) on 16 vCPUs, summing to 89 min.", "r²SCAN single point, 8 runs (28 atoms, 32 k-points, spin-polarised): 2.1 to 2.8 min each on 4 vCPUs (AMD EPYC), summing to 18 min.", "r²SCAN single point, 6 runs (56 atoms, 16 k-points, spin-polarised): 64 to 96 s each on 16 vCPUs (AMD EPYC), summing to 8.1 min.", "UppASD, classical Heisenberg Monte Carlo temperature scan with the model's ground state (12 spins and 91 couplings per cell, supercells of some thousands of spins): 28 s on 16 vCPUs (Intel Xeon).", "Together these used 30 vCPU-hours."]}}